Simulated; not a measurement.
{"series": "Wet etching by water, with 3 further water molecules: Si–NHSiH₃, with NH₂ or OH on the centre", "what_changes": "the number of OH groups on the centre", "about": "These values are gathered from the members' own records, and the series may have further members that aren't given here. A pair of members is compared in the methods that have both. The methods disagree on it if two put it in opposite orders, each by more than any stated margin, and it's otherwise too close to tell if one is within that margin. Signs are counted likewise. A percentage is null where the mean size is within the margin. Agreement between methods doesn't show that they're right.", "quantities": [{"quantity": "the free-energy barrier at 25 °C, in kJ/mol, as the largest rise from the separate reactants, their complex or an intermediate", "methods_and_checks": ["Each cluster is a free molecule, whose name gives the bond that breaks after a dash, or as atoms 1 and 2 of its SMILES, and one step's rate isn't a film's etch rate. The functionals' values are def2-TZVPD single points by PySCF 2.15.1, in SMD water unless another continuum is named, on B3LYP-D4's structures, which a learned potential proposed, and with B3LYP-D4's vibrations. Any CCSD(T) is Psi4 1.11's DLPNO, with MP2's correction to the basis limit and ωB97M-V's solvation. The separate reactants are the cluster alone, and the etchant with its waters, each at 1 mol/L but for water, which is pure. Every method's barrier is along the path whose top is the lowest found by ωB97M-V, though it may start from a minimum beside that path, and every method's highest free energy is on that same path, which needn't be the lowest by the other methods. These calculations missed their check against measurements. ωB97M-V's barriers are 13 kJ/mol (17%) off on average for molecules in water, and order 49 of 53 clearly different pairs rightly, but its differences are about as far off as the measured ones are large. Against films' etch rates it's 27 kJ/mol (30%) off for Si, Ge and their compounds, and 44 (54%) too low for metals' oxides. It orders only 24 of 35 clear pairs of films rightly, and wrongly makes nitride faster than silica in dilute HF, and Ge slower than Si in H₂O₂."], "members": [{"member": "Si(NH₂)₃–NHSiH₃", "note": "Associative.", "ωB97M-V": 77.1, "PBE0-D3(BJ)": 71.1, "r²SCAN-D4": 64.7, "LC-ωPBE-D3(BJ)": 73.9, "CCSD(T)": 85.9, "ωB97M-V in C-PCM": 80.5}, {"member": "Si(NH₂)₂(OH)–NHSiH₃", "note": "Associative.", "ωB97M-V": 58.7, "PBE0-D3(BJ)": 59.3, "r²SCAN-D4": 52.8, "LC-ωPBE-D3(BJ)": 58.1, "CCSD(T)": 64.8, "ωB97M-V in C-PCM": 70.3}, {"member": "Si(NH₂)(OH)₂–NHSiH₃", "note": "Associative.", "ωB97M-V": 53.8, "PBE0-D3(BJ)": 44.7, "r²SCAN-D4": 33.8, "LC-ωPBE-D3(BJ)": 44.5, "CCSD(T)": 62.2, "ωB97M-V in C-PCM": 60.8}, {"member": "Si(OH)₃–NHSiH₃", "note": "Associative.", "ωB97M-V": 88.9, "PBE0-D3(BJ)": 83.7, "r²SCAN-D4": 73.3, "LC-ωPBE-D3(BJ)": 87.9, "CCSD(T)": 98.4, "ωB97M-V in C-PCM": 88.2}], "agreement": {"margin": 4.0, "all methods": {"on_each_member's_sign": {"agree": 4, "disagree": 0}, "on_each_pair's_order": {"agree": 5, "disagree": 0, "too_close_to_tell": 1}}, "PBE0-D3(BJ) against ωB97M-V": {"on_each_member's_sign": {"agree": 4, "disagree": 0}, "on_each_pair's_order": {"agree": 6, "disagree": 0}, "mean_difference": -4.93, "mean_absolute_difference_as_percent_of_the_mean_size": 7.5, "mean_absolute_difference_in_changes_between_members_as_percent_of_their_mean_size": 24.2}, "r²SCAN-D4 against ωB97M-V": {"on_each_member's_sign": {"agree": 4, "disagree": 0}, "on_each_pair's_order": {"agree": 6, "disagree": 0}, "mean_difference": -13.5, "mean_absolute_difference_as_percent_of_the_mean_size": 19.4, "mean_absolute_difference_in_changes_between_members_as_percent_of_their_mean_size": 36.8}, "LC-ωPBE-D3(BJ) against ωB97M-V": {"on_each_member's_sign": {"agree": 4, "disagree": 0}, "on_each_pair's_order": {"agree": 6, "disagree": 0}, "mean_difference": -3.52, "mean_absolute_difference_as_percent_of_the_mean_size": 5.1, "mean_absolute_difference_in_changes_between_members_as_percent_of_their_mean_size": 22.9}, "CCSD(T) against ωB97M-V": {"on_each_member's_sign": {"agree": 4, "disagree": 0}, "on_each_pair's_order": {"agree": 5, "disagree": 0, "too_close_to_tell": 1}, "mean_difference": 8.2, "mean_absolute_difference_as_percent_of_the_mean_size": 11.8, "mean_absolute_difference_in_changes_between_members_as_percent_of_their_mean_size": 8.6}, "ωB97M-V in C-PCM against ωB97M-V": {"on_each_member's_sign": {"agree": 4, "disagree": 0}, "on_each_pair's_order": {"agree": 6, "disagree": 0}, "mean_difference": 5.32, "mean_absolute_difference_as_percent_of_the_mean_size": 8.2, "mean_absolute_difference_in_changes_between_members_as_percent_of_their_mean_size": 32.7}}}, {"quantity": "the path's highest free energy above the separate reactants at 25 °C, in kJ/mol", "methods_and_checks": ["Each cluster is a free molecule, whose name gives the bond that breaks after a dash, or as atoms 1 and 2 of its SMILES, and one step's rate isn't a film's etch rate. The functionals' values are def2-TZVPD single points by PySCF 2.15.1, in SMD water unless another continuum is named, on B3LYP-D4's structures, which a learned potential proposed, and with B3LYP-D4's vibrations. Any CCSD(T) is Psi4 1.11's DLPNO, with MP2's correction to the basis limit and ωB97M-V's solvation. The separate reactants are the cluster alone, and the etchant with its waters, each at 1 mol/L but for water, which is pure. Every method's barrier is along the path whose top is the lowest found by ωB97M-V, though it may start from a minimum beside that path, and every method's highest free energy is on that same path, which needn't be the lowest by the other methods. These calculations missed their check against measurements. ωB97M-V's barriers are 13 kJ/mol (17%) off on average for molecules in water, and order 49 of 53 clearly different pairs rightly, but its differences are about as far off as the measured ones are large. Against films' etch rates it's 27 kJ/mol (30%) off for Si, Ge and their compounds, and 44 (54%) too low for metals' oxides. It orders only 24 of 35 clear pairs of films rightly, and wrongly makes nitride faster than silica in dilute HF, and Ge slower than Si in H₂O₂."], "members": [{"member": "Si(NH₂)₃–NHSiH₃", "ωB97M-V": 77.1, "PBE0-D3(BJ)": 71.1, "r²SCAN-D4": 64.7, "LC-ωPBE-D3(BJ)": 73.9, "CCSD(T)": 85.9, "ωB97M-V in C-PCM": 80.5}, {"member": "Si(NH₂)₂(OH)–NHSiH₃", "ωB97M-V": 58.7, "PBE0-D3(BJ)": 59.3, "r²SCAN-D4": 52.8, "LC-ωPBE-D3(BJ)": 58.1, "CCSD(T)": 64.8, "ωB97M-V in C-PCM": 70.3}, {"member": "Si(NH₂)(OH)₂–NHSiH₃", "ωB97M-V": 53.8, "PBE0-D3(BJ)": 44.7, "r²SCAN-D4": 33.8, "LC-ωPBE-D3(BJ)": 44.5, "CCSD(T)": 62.2, "ωB97M-V in C-PCM": 60.8}, {"member": "Si(OH)₃–NHSiH₃", "ωB97M-V": 88.9, "PBE0-D3(BJ)": 83.7, "r²SCAN-D4": 73.3, "LC-ωPBE-D3(BJ)": 87.9, "CCSD(T)": 98.4, "ωB97M-V in C-PCM": 88.2}], "agreement": {"margin": 4.0, "all methods": {"on_each_member's_sign": {"agree": 4, "disagree": 0}, "on_each_pair's_order": {"agree": 5, "disagree": 0, "too_close_to_tell": 1}}, "PBE0-D3(BJ) against ωB97M-V": {"on_each_member's_sign": {"agree": 4, "disagree": 0}, "on_each_pair's_order": {"agree": 6, "disagree": 0}, "mean_difference": -4.93, "mean_absolute_difference_as_percent_of_the_mean_size": 7.5, "mean_absolute_difference_in_changes_between_members_as_percent_of_their_mean_size": 24.2}, "r²SCAN-D4 against ωB97M-V": {"on_each_member's_sign": {"agree": 4, "disagree": 0}, "on_each_pair's_order": {"agree": 6, "disagree": 0}, "mean_difference": -13.5, "mean_absolute_difference_as_percent_of_the_mean_size": 19.4, "mean_absolute_difference_in_changes_between_members_as_percent_of_their_mean_size": 36.8}, "LC-ωPBE-D3(BJ) against ωB97M-V": {"on_each_member's_sign": {"agree": 4, "disagree": 0}, "on_each_pair's_order": {"agree": 6, "disagree": 0}, "mean_difference": -3.52, "mean_absolute_difference_as_percent_of_the_mean_size": 5.1, "mean_absolute_difference_in_changes_between_members_as_percent_of_their_mean_size": 22.9}, "CCSD(T) against ωB97M-V": {"on_each_member's_sign": {"agree": 4, "disagree": 0}, "on_each_pair's_order": {"agree": 5, "disagree": 0, "too_close_to_tell": 1}, "mean_difference": 8.2, "mean_absolute_difference_as_percent_of_the_mean_size": 11.8, "mean_absolute_difference_in_changes_between_members_as_percent_of_their_mean_size": 8.6}, "ωB97M-V in C-PCM against ωB97M-V": {"on_each_member's_sign": {"agree": 4, "disagree": 0}, "on_each_pair's_order": {"agree": 6, "disagree": 0}, "mean_difference": 5.32, "mean_absolute_difference_as_percent_of_the_mean_size": 8.2, "mean_absolute_difference_in_changes_between_members_as_percent_of_their_mean_size": 32.7}}}, {"quantity": "the free energy of the whole reaction with the neutral reagent, between separate molecules with no explicit water at 25 °C, in kJ/mol", "methods_and_checks": ["Each cluster is a free molecule, whose name gives the bond that breaks after a dash, or as atoms 1 and 2 of its SMILES, and one step's rate isn't a film's etch rate. The functionals' values are def2-TZVPD single points by PySCF 2.15.1, in SMD water unless another continuum is named, on B3LYP-D4's structures, which a learned potential proposed, and with B3LYP-D4's vibrations. Any CCSD(T) is Psi4 1.11's DLPNO, with MP2's correction to the basis limit and ωB97M-V's solvation. The separate reactants are the cluster alone, and the etchant with its waters, each at 1 mol/L but for water, which is pure.", "Against eight measured equilibria, ωB97M-V's net reactions are 28 kJ/mol (109%) too favourable for the four in which HF replaces a borate's OH, and 6 (47%) off on average for the rest."], "members": [{"member": "Si(NH₂)₃–NHSiH₃", "ωB97M-V": -40.0, "PBE0-D3(BJ)": -36.6, "r²SCAN-D4": -42.0, "LC-ωPBE-D3(BJ)": -35.9, "CCSD(T)": -38.2, "ωB97M-V in C-PCM": -43.5}, {"member": "Si(NH₂)₂(OH)–NHSiH₃", "ωB97M-V": -39.7, "PBE0-D3(BJ)": -37.1, "r²SCAN-D4": -42.0, "LC-ωPBE-D3(BJ)": -36.2, "CCSD(T)": -38.1, "ωB97M-V in C-PCM": -42.7}, {"member": "Si(NH₂)(OH)₂–NHSiH₃", "ωB97M-V": -38.7, "PBE0-D3(BJ)": -35.5, "r²SCAN-D4": -41.0, "LC-ωPBE-D3(BJ)": -34.6, "CCSD(T)": -36.9, "ωB97M-V in C-PCM": -43.2}, {"member": "Si(OH)₃–NHSiH₃", "ωB97M-V": -37.4, "PBE0-D3(BJ)": -35.2, "r²SCAN-D4": -40.4, "LC-ωPBE-D3(BJ)": -33.6, "CCSD(T)": -36.3, "ωB97M-V in C-PCM": -41.5}], "agreement": {"margin": 4.0, "all methods": {"on_each_member's_sign": {"agree": 4, "disagree": 0}, "on_each_pair's_order": {"agree": 0, "disagree": 0, "too_close_to_tell": 6}}, "PBE0-D3(BJ) against ωB97M-V": {"on_each_member's_sign": {"agree": 4, "disagree": 0}, "on_each_pair's_order": {"agree": 0, "disagree": 0, "too_close_to_tell": 6}, "mean_difference": 2.85, "mean_absolute_difference_as_percent_of_the_mean_size": 7.3, "mean_absolute_difference_in_changes_between_members_as_percent_of_their_mean_size": null}, "r²SCAN-D4 against ωB97M-V": {"on_each_member's_sign": {"agree": 4, "disagree": 0}, "on_each_pair's_order": {"agree": 0, "disagree": 0, "too_close_to_tell": 6}, "mean_difference": -2.4, "mean_absolute_difference_as_percent_of_the_mean_size": 6.2, "mean_absolute_difference_in_changes_between_members_as_percent_of_their_mean_size": null}, "LC-ωPBE-D3(BJ) against ωB97M-V": {"on_each_member's_sign": {"agree": 4, "disagree": 0}, "on_each_pair's_order": {"agree": 0, "disagree": 0, "too_close_to_tell": 6}, "mean_difference": 3.88, "mean_absolute_difference_as_percent_of_the_mean_size": 9.9, "mean_absolute_difference_in_changes_between_members_as_percent_of_their_mean_size": null}, "CCSD(T) against ωB97M-V": {"on_each_member's_sign": {"agree": 4, "disagree": 0}, "on_each_pair's_order": {"agree": 0, "disagree": 0, "too_close_to_tell": 6}, "mean_difference": 1.58, "mean_absolute_difference_as_percent_of_the_mean_size": 4.0, "mean_absolute_difference_in_changes_between_members_as_percent_of_their_mean_size": null}, "ωB97M-V in C-PCM against ωB97M-V": {"on_each_member's_sign": {"agree": 4, "disagree": 0}, "on_each_pair's_order": {"agree": 0, "disagree": 0, "too_close_to_tell": 6}, "mean_difference": -3.78, "mean_absolute_difference_as_percent_of_the_mean_size": 9.7, "mean_absolute_difference_in_changes_between_members_as_percent_of_their_mean_size": null}}}]}